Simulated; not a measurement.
{"formula": "YbSi2O2N2", "space_group": "P1", "property": "Bader charges", "method": {"name": "r²SCAN, with Bader's analysis of the density", "program": "our DFT code", "known_error": "In our tests on over 100 crystals, our DFT code's and VASP's mean charges of an element differed by 0.01 e in the median, and by about 0.3 e at most, in perchlorates, where our DFT code's match a calculation with all the electrons."}, "notes": ["A Bader charge is not an oxidation state: in a salt it's usually smaller, and in an alloy it also counts how the atoms share the space.", "Our own script averages the atoms' charges, and gives any maximum of the density on a bond between two like atoms of a non-metal or metalloid to those atoms.", "The values leave out spin–orbit coupling.", "The remaining notes are on the crystal's structure and ground state.", "r²SCAN binds trivalent Yb too weakly, by about 0.6 eV for each Yb atom beyond its usual error, and divalent YbCl₂ by 0.4, in our tests against measurement.", "r²SCAN puts ytterbium's filled 4f states too high, so the real gap may be much wider than r²SCAN's.", "With spin–orbit coupling a gap in r²SCAN is usually too narrow, so it needn't be nearer the real one than the gap without."], "structure": {"cell": {"a": 6.945, "b": 7.065, "c": 7.18, "alpha": 88.8, "beta": 85.22, "gamma": 75.53}, "sites": [["Yb", "1a", 0, 0, 0], ["Yb", "1a", 0.018, 0.0092, 0.5103], ["Yb", "1a", 0.4742, 0.1081, 0.2485], ["Yb", "1a", 0.4966, 0.1159, 0.7583], ["Si", "1a", 0.1354, 0.4442, 0.935], ["Si", "1a", 0.2219, 0.4489, 0.5203], ["Si", "1a", 0.3262, 0.6705, 0.1818], ["Si", "1a", 0.4093, 0.6725, 0.7703], ["Si", "1a", 0.6336, 0.4541, 0.4359], ["Si", "1a", 0.7124, 0.4507, 0.0203], ["Si", "1a", 0.8318, 0.6631, 0.6881], ["Si", "1a", 0.9123, 0.6659, 0.2702], ["O", "1a", 0.2247, 0.2247, 0.0072], ["O", "1a", 0.232, 0.2195, 0.5076], ["O", "1a", 0.2598, 0.8933, 0.2547], ["O", "1a", 0.2657, 0.889, 0.7551], ["O", "1a", 0.678, 0.233, 0.0064], ["O", "1a", 0.6896, 0.2318, 0.5105], ["O", "1a", 0.8026, 0.895, 0.2596], ["O", "1a", 0.8147, 0.8831, 0.7604], ["N", "1a", 0.0022, 0.6193, 0.4914], ["N", "1a", 0.1141, 0.6236, 0.1025], ["N", "1a", 0.2884, 0.4887, 0.7416], ["N", "1a", 0.399, 0.4964, 0.3535], ["N", "1a", 0.4989, 0.6327, 0.9904], ["N", "1a", 0.6154, 0.6294, 0.6089], ["N", "1a", 0.7807, 0.4952, 0.2404], ["N", "1a", 0.9, 0.4847, 0.8579]], "relaxed_in": "r²SCAN", "starting_structure": "a guess, made by putting other elements into another crystal's structure, and relaxing or resizing it with learned potentials"}, "values": {"mean_charges_e": {"Yb": 1.65, "Si": 3.23, "O": -1.63, "N": -2.43}, "mean_basin_volumes_Å3": {"Yb": 16.0, "Si": 3.0, "O": 15.7, "N": 15.7}}, "ground_state": {"method": "r²SCAN", "program": "our DFT code", "energy_above_hull_meV_per_atom": 25, "magnetic_order": "none"}, "notes_on_the_results": {"notes": ["The remaining notes are on the crystal's structure and ground state.", "Spin–orbit coupling takes the ground state's density of states at the Fermi level from 0.00 to 1.02 per eV per atom."]}, "run_times": {"this_property": ["Our DFT code, r²SCAN single point with Bader charges (28 atoms, 140 k-points): 66 s on 16 vCPUs (AMD EPYC)."]}}